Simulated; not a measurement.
{"formula": "BiCrS2", "space_group": "R-3m", "property": "altermagnetism and spin splitting", "method": {"name": "r²SCAN", "program": "dft", "known_error": "Its classing of a given order agreed with a second analysis for all 137 antiferromagnets in our tests, so it is as sure as the calculated order and structure."}, "notes": ["The values leave out spin–orbit coupling.", "The remaining notes are on the crystal's structure and ground state.", "Without a U, r²SCAN can turn an insulating sulfide or selenide with moments into a metal, as r²SCAN did GaV₄S₈ in our tests, though most such metals had no gap in HSE06 either.", "r²SCAN can give a metal moments that are too large, or that the real one lacks, and can choose the wrong order."], "values": {"is_altermagnet": false, "largest_spin_moment_within_a_sphere_μB": 2.74}, "structure": {"cell": {"a": 3.52, "c": 24.515}, "sites": [["Bi", "3a", 0, 0, 0], ["Cr", "3b", 0, 0, 0.5], ["S", "6c", 0, 0, 0.1144]], "relaxed_in": "r²SCAN", "starting_structure": "a calculated one from the Alexandria database"}, "ground_state": {"method": "r²SCAN", "program": "dft", "energy_above_hull_meV_per_atom": 0, "magnetic_order": "antiferromagnetic"}, "notes_on_the_results": {"notes": ["In the calculated order, spins are parallel out to 7.04 Å, and opposed in all of the Cr–Cr pairs at 8.42 Å and in all at 9.13 Å. The real crystal's pattern can be another.", "It isn't an altermagnet, since a translation takes one spin's atoms to the other's, which makes the two spins' bands the same at every k-point. None of the orders that were searched is one."]}}